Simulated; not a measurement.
{"formula": "TaVRh2", "space_group": "P4/mmm", "property": "electric field gradients and quadrupole couplings", "method": {"name": "r²SCAN", "program": "dft", "known_error": "In our tests on 74 crystals, none a known magnet or with a U, 83 quadrupole couplings lay typically 10% from the measured ones, but small ones can be far off, and in four salts with nearly degenerate d orbitals Fe's Mössbauer splittings were mostly 1.6 to 3 times too large."}, "notes": ["The gradients are for atoms at rest. Vzz is the tensor's principal value of largest size. A coupling is the size of eQVzz/h, for the isotope's tabulated quadrupole moment Q (Stone, IAEA, INDC(NDS)-0833, 2021).", "Spin–orbit coupling is left out, which can move the gradients at and beside Ta. In our tests it moved some heavy elements' by next to nothing, and Bi's in Bi₂Se₃ by over half.", "The remaining notes are on the crystal's structure and ground state.", "A non-collinear magnetic order, of which none was calculated, may be lower.", "r²SCAN can give a metal moments that are too large, or that the real one lacks, and can choose the wrong order."], "caution": "Some of these results are doubtful; see the notes after them.", "structure": {"cell": {"a": 2.824, "c": 7.314}, "sites": [["Ta", "1a", 0, 0, 0], ["V", "1b", 0, 0, 0.5], ["Rh", "2h", 0.5, 0.5, 0.2715]], "relaxed_in": "r²SCAN", "starting_structure": "a calculated one from the Alexandria database"}, "values": {"sites": {"Ta": {"Vzz_1e21_V_per_m2": -4.93, "asymmetry": 0.06, "isotope": "181Ta", "quadrupole_coupling_size_MHz": 378, "highest_NQR_line_MHz": 80.9}, "V": {"Vzz_1e21_V_per_m2": 2.12, "asymmetry": 0.17, "Vzz_axis": "along c", "isotope": "51V", "quadrupole_coupling_size_MHz": 2.66, "highest_NQR_line_MHz": 0.569}, "Rh": {"Vzz_1e21_V_per_m2": 1.52, "asymmetry": 0.04}}}, "ground_state": {"method": "r²SCAN", "program": "dft", "energy_above_hull_meV_per_atom": 58, "magnetic_order": "antiferromagnetic"}, "notes_on_the_results": {"notes": ["By Löwdin's projections, V's d orbitals hold 3.80 electrons, and dxy + dx²−y² − (dxz + dyz)/2 − dz² is +0.14, with z along the axis of Vzz. These counts move charge from anions to cations, so they compare only between sites with like neighbours, and to about 0.03 electron. A positive imbalance makes Vzz more positive, but uneven p orbitals, which aren't counted, often outweigh it.", "At Ta and Rh, a coarser mesh of k-points may change the gradient by up to a quarter, or by 0.04 × 10²¹ V/m² where it is small.", "The gradients are those of the magnetic state, whose order, uneven filling of the orbitals or slight distortion can give a site a gradient or an asymmetry that the structure's symmetry forbids. Where it makes a site's atoms differ, the largest is given. Vzz runs from +0.96 to +1.52 at Rh. An NQR line leaves out the hyperfine field of that order, which would split it.", "The remaining notes are on the crystal's structure and ground state.", "In its magnetic order, a distortion shifts atoms by up to 0.05 Å, which is averaged out in the structure that is given."]}, "run_times": {"this_property": ["r²SCAN single point with electric field gradients, 2 runs (16 atoms, spin-polarised): 33 s (390 k-points) and 67 s (768 k-points) on 16 vCPUs (Intel Xeon).", "r²SCAN single point (16 atoms, 864 k-points, spin-polarised): 45 s on 16 vCPUs (AMD EPYC).", "Together these used 39 vCPU-minutes."]}}